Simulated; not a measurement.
{"formula": "HfZn2Al5", "space_group": "C2/m", "property": "plasma frequency and Fermi velocity", "method": {"name": "r²SCAN", "program": "The DFT code and BoltzTraP2 26.3.1", "known_error": "In our tests on 28 metals, its plasma frequencies missed the measured ones by 13% in the median and were mostly too high, most of all in the magnets Fe and FeSn, at 1.7 and 2.6 times the measured."}, "notes": ["BoltzTraP2 interpolated the bands from 9600 irreducible k-points. The sums over the Fermi surface are at 300 K, without spin–orbit coupling. The plasma frequency is Drude's, unscreened. All electrons are taken to have one mean free path λ, which isn't calculated. Correlations that make electrons heavier are left out."], "values": {"plasma_frequency_eV": 4.97, "rms_fermi_velocity_1e5_m_per_s": 7.08, "resistivity_times_mean_free_path_1e-16_ohm_m2": 15.3, "lowest_plasma_frequency_eV": 4.62, "highest_plasma_frequency_eV": 5.23, "resistivity_times_mean_free_path_along_best_axis_1e-16_ohm_m2": 14.4, "resistivity_times_mean_free_path_along_worst_axis_1e-16_ohm_m2": 16.2}, "structure": {"cell": {"a": 5.71, "b": 5.489, "c": 8.647, "beta": 102.43}, "sites": [["Hf", "2a", 0, 0, 0], ["Zn", "4i", 0.2891, 0, 0.5215], ["Al", "2b", 0, 0.5, 0], ["Al", "8j", 0.1648, 0.2509, 0.7478]], "relaxed_in": "r²SCAN", "starting_structure": "a calculated one from the Alexandria database"}, "ground_state": {"method": "r²SCAN", "program": "dft", "energy_above_hull_meV_per_atom": 66, "magnetic_order": "none"}, "notes_on_the_results": {"notes": ["The plasma frequency is 5.23 eV along b, 5.05 at 10° from the normal to the bc plane and 4.62 at 10° from c, with a root mean square of 4.97. On their own k-mesh, these sums have 0.31 states per eV and atom at the Fermi level.", "The resistivity times λ is 14.4 × 10⁻¹⁶ Ω m² along b, 15.5 at 9° from the normal to the bc plane and 16.2 at 9° from c, with a harmonic mean of 15.3."]}, "run_times": {"this_property": ["r²SCAN single point with band energies, 13 runs (8 atoms, 392 k-points): from 6 s (bands at 164 k-points) to 27 s (bands at 2,400 k-points) on 16 vCPUs (AMD EPYC), summing to 3.4 min.", "BoltzTraP2, band interpolation and Boltzmann transport, 3 runs (8 atoms, 5 bands): from 13 s (164 irreducible k-points) to 15 s (468 irreducible k-points) on 4 vCPUs (AMD EPYC), summing to 42 s.", "BoltzTraP2, band interpolation and Boltzmann transport, 2 runs (8 atoms, 5 bands): 82 s (3,383 irreducible k-points) and 4.0 min (9,600 irreducible k-points) on 32 vCPUs (AMD EPYC).", "Together these used 3.8 vCPU-hours."]}}